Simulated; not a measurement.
{"formula": "LaMg2VN4", "space_group": "Pmn2_1", "property": "refractive index and optical absorption", "method": {"name": "r²SCAN by independent particles, moved to HSE06's gap, without excitons, local fields, phonons or spin–orbit coupling", "program": "dft", "known_error": "In our tests on 54 crystals with direct gaps over 1.2 eV, it missed the refractive index measured below the gap by 3% on average, while Abbe numbers were about a quarter too high, and absorption near the edge was often only half the measured."}, "notes": ["r²SCAN misplaces the f levels of La, so the transitions from or to them are unreliable.", "The onsets share the error of HSE06's gap. In our tests on 150 semiconductors to which it gave 1 to 4 eV, HSE06 missed the measured gap by 0.3 eV on average, and was up to about 1 eV too narrow in ionic ones.", "Coordinates of k are in the reciprocal axes of the conventional cell.", "The remaining notes are on the crystal's structure and ground state.", "The gap in r²SCAN is typically 20 to 30% too narrow, by our tests."], "structure": {"cell": {"a": 7.1, "b": 5.826, "c": 5.427}, "sites": [["La", "2a", 0, 0.1499, 0], ["Mg", "4b", 0.2454, 0.3397, 0.485], ["V", "2a", 0, 0.8051, 0.4786], ["N", "2a", 0, 0.1201, 0.5212], ["N", "2a", 0, 0.7665, 0.1488], ["N", "4b", 0.2074, 0.6729, 0.6067]], "relaxed_in": "r²SCAN", "starting_structure": "a calculated one from the Alexandria database"}, "values": {"refractive_index_at_long_wavelengths": 2.43, "electronic_permittivity": 5.91, "refractive_index_at_589_nm": 2.56, "refractive_index_at_589_nm_by_polarisation": {"along a": 2.63, "along b": 2.52, "along c": 2.54}, "birefringence_at_long_wavelengths": 0.086, "birefringence_at_589_nm": 0.105, "abbe_number": 14, "onset_of_direct_absorption_at_1_per_μm_eV": 3.61, "onset_above_band_gap_eV": 0.11, "onset_of_direct_absorption_at_10_per_μm_eV": 3.76, "direct_absorption_at_589_nm_per_μm": 0, "efficiency_of_an_ideal_solar_cell_0.5_μm_thick_by_direct_absorption_percent": 0.9}, "ground_state": {"method": "r²SCAN", "program": "dft", "energy_above_hull_meV_per_atom": 0, "magnetic_order": "none"}, "notes_on_the_results": {"notes": ["Every transition is moved up by 0.72 eV, which makes the least direct gap 3.53 eV, as in HSE06. The band gap in HSE06 is 3.50 eV, and without phonons nothing is absorbed between the two.", "The transition across r²SCAN's least direct gap, at the zone-boundary point k = (0, 0.5, 0), is weak: its Kane energy 2|p|²/m is 0.04 eV, as a mean over polarisations (0.00 along a, 0.00 along b and 0.12 along c). That is summed over the 2 transitions within about 0.03 eV of the lowest. The first transition at that point whose mean Kane energy is 1 eV or more lies 0.83 eV higher.", "The polarisations' onsets lie close together: their spread, from where one reaches 1 per μm to where all do, is 0.06 eV.", "Up to 11 eV, the mean ε₂, smoothed, has peaks of 6.3 at 4.1 eV and 9.1 at 6.6 eV."]}, "run_times": {"this_property": ["HSE06 single point with band energies (16 atoms, 54 k-points, bands at 9 k-points): 49 s on 16 vCPUs (AMD EPYC).", "r²SCAN single point with independent-particle optics, 2 runs (16 atoms, 72 k-points): 22 s (1 k-point for the optics, 60 empty bands) and 3.6 min (83 empty bands) on 4 vCPUs (AMD EPYC).", "Together these used 29 vCPU-minutes."]}}